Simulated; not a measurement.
{"formula": "CoRu7", "space_group": "P-6m2", "property": "barrier to an atom's migration", "of": {"atom": "Ru", "mechanism": "interstitial", "path": "the easiest"}, "method": {"name": "a search for hops in the learned potential PET-OMat, which gave no path to be calculated in r²SCAN", "program": "UPET 0.3.1 and ASE 3.30", "known_error": "For self-interstitials in our tests, plain r²SCAN was within 0.06 eV of the measured barrier in four pure metals, and 0.8 eV above it in platinum."}, "notes": ["The search ran in the learned potential PET-OMat, in a supercell of 64 atoms that repeats every 8.4 Å, with the crystal's lattice held. The interstitial and its saddles were then relaxed again in a cell of 192 atoms (13.7 Å), whose energies are given.", "Within one search, any second potential only recalculates the energies, with no atom moved, and its figures aren't given here.", "The remaining notes are on the crystal's structure and ground state.", "r²SCAN puts the magnetic metals Cr, Fe and Co too low in energy beside many of their compounds, so one that has been made can seem unstable, most of all where that element is among its competing phases.", "r²SCAN can give a metal moments that are too large, or that the real one lacks, and can choose the wrong order."], "caution": "The crystal's structure or ground state is in some doubt; see the notes after the results.", "structure": {"cell": {"a": 5.368, "c": 4.224}, "sites": [["Co", "1a", 0, 0, 0], ["Ru", "1d", "1/3", "2/3", 0.5], ["Ru", "3j", 0.5001, 0.4999, 0], ["Ru", "3k", 0.838, 0.162, 0.5]], "relaxed_in": "r²SCAN", "starting_structure": "an ordered model of a disordered alloy, made by putting other elements into a structure from the Materials Project or the Crystallography Open Database and relaxing it with the learned potential PET-OMat"}, "values": {"barrier_eV": null}, "ground_state": {"method": "r²SCAN", "program": "dft", "energy_above_hull_meV_per_atom": 77, "magnetic_order": "antiferromagnetic"}, "notes_on_the_results": {"notes": ["No barrier is given, since in the learned potential PET-OMat the extra Ru takes a site of Co and pushes that atom out, which would then move on in its place.", "The interstitial can rest in several forms. Form A is a pair of Ru atoms 2.97 Å apart that share one Ru3 site (1 atom of Co has moved 2.7 Å). Form B, which is 0.38 eV higher, is at (0.01, 0.03, 0.01), with 1 Co at 2.20 Å and 10 Ru at 2.49 to 2.81 Å (1 atom of Co has moved 2.0 Å).", "Energies are counted from the interstitial's lowest form. The interstitial's lowest hops are one from form B to form B, in which 2 atoms move together, by 2.61 and 2.40 Å, with its saddle at 1.34 eV; one from form A to form B, in which 3 atoms move, but not in step, by 2.60, 2.40 and 0.82 Å, at 1.34 eV; one from form A to form A, in which 3 atoms move, but not in step, by 2.54, 1.78 and 0.82 Å, at 1.35 eV; one from form A to form A, in which 2 atoms move together, by 1.73 and 1.73 Å, at 1.35 eV; one from form A to form B, in which 3 atoms move together, by 2.72, 2.48 and 0.82 Å, at 1.39 eV (1.79 in the smaller cell). Of 40 candidate hops, 20 were followed to a saddle, and 5 of those proved to be several hops in a row.", "As the potential relaxes them, without DFT, the hops that it followed to a saddle cross the crystal along c at 1.34 eV, which fails a check and may be far off. That figure doesn't count as a value. As the potential relaxes it, a form of the interstitial has equivalent places 0.5 Å apart, which the search counts as one. No saddle was sought for the step between them, so if the path needs that step, the barrier may be higher. Halfway along, and roughly relaxed by the potential in the smaller cell, 2 hops whose saddles weren't reached lie at 1.22 eV and 1.43 eV. The search broke down there, so that is no result. One of their bands had its highest image at 20.05 eV when given up, which is no result either. Every barrier, place, length and energy here, but the perfect crystal's, comes from structures that the learned potential relaxed and DFT didn't.", "The remaining notes are on the crystal's structure and ground state.", "A non-collinear magnetic order, of which none was calculated, is likely to be lower."]}, "run_times": {"this_property": ["The learned potential PET-OMat, relaxations and nudged elastic bands for an interstitial's hops, then single points of the smaller cell in MACE-MPA-0 (65 atoms, at least 20 paths, minima and saddles relaxed again with 193 atoms): 1.7 h on 16 vCPUs (AMD EPYC)."]}}